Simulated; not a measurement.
{"formula": "AsPSe3", "space_group": "Ima2", "property": "Bader charges", "method": {"name": "r²SCAN+rVV10, with Bader's analysis of the density", "program": "our DFT code", "known_error": "In our tests on over 100 crystals, our DFT code's and VASP's mean charges of an element differed by 0.01 e in the median, and by about 0.3 e at most, in perchlorates, where our DFT code's match a calculation with all the electrons."}, "notes": ["A Bader charge is not an oxidation state: in a salt it's usually smaller, and in an alloy it also counts how the atoms share the space.", "Our own script averages the atoms' charges, and gives any maximum of the density on a bond between two like atoms of a non-metal or metalloid to those atoms.", "The remaining notes are on the crystal's structure and ground state.", "The gap in r²SCAN+rVV10 is typically 20 to 30% too narrow, by our tests."], "values": {"mean_charges_e": {"As": 0.58, "P": 0.37, "Se": -0.32}, "mean_basin_volumes_Å3": {"As": 22.3, "P": 19.9, "Se": 36.2}}, "structure": {"cell": {"a": 14.064, "b": 8.856, "c": 6.199}, "sites": [["As", "4b", 0.25, 0.0866, 0], ["P", "4b", 0.25, 0.067, 0.484], ["Se", "4b", 0.25, 0.6306, 0.7531], ["Se", "8c", 0.1307, 0.0323, 0.7299]], "relaxed_in": "r²SCAN+rVV10", "starting_structure": "a calculated one from the Alexandria database"}, "ground_state": {"method": "r²SCAN+rVV10", "program": "our DFT code", "energy_above_hull_meV_per_atom": 177, "magnetic_order": "none"}, "notes_on_the_results": {"notes": ["The basins leave out 22% of the cell, where the density is under 0.001 electrons per bohr³."]}, "run_times": {"this_property": ["Our DFT code, r²SCAN+rVV10 single point with Bader charges (10 atoms, 120 k-points): 61 s on 4 vCPUs (AMD EPYC)."]}}